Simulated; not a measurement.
{"formula": "Cs6Au3ClF2", "space_group": "C2/m", "property": "relaxed structure and formation energy", "method": {"name": "r²SCAN+rVV10", "program": "our DFT code"}, "notes": ["A learned potential took the relaxation's first steps, and DFT finished it. No distortion of lower symmetry was looked for, except any that an order of spins or orbitals brings, so the crystal may be unstable against one.", "The values with spin–orbit coupling rest on a further run, with no atom moved. All the others leave it out. In our tests on six compounds, our DFT code and VASP differed by 0.01 eV per atom on average in the coupling's effect on the formation energy.", "The hull is built from a list of measured and predicted phases of these elements, in the same method. Most of those were relaxed by a learned potential and then loosely by DFT, which in a few left the potential's cell as it was.", "In our tests the cohesive energies of 22 transition metals missed by 0.4 eV per atom on average, and a compound carries its elements' errors in proportion.", "A label such as Cs1 counts that element's sites, in the structure's order.", "The formation energy is relative to bcc Cs, fcc Au, Cl₂ molecules and F₂ molecules.", "Our list of phases has no other structure of this formula, so none was compared.", "In our tests on compounds of Rh, Ir, Pd, Pt or Au with oxygen or a halogen, the gap in r²SCAN+rVV10 was typically 30 to 50% narrower than HSE06's, which may itself be too wide."], "caution": "Some of these results are doubtful; see the notes after them.", "structure": {"cell": {"a": 8.132, "b": 13.012, "c": 8.45, "beta": 105.32}, "sites": [["Cs", "4i", 0.1893, 0, 0.686], ["Cs", "8j", 0.2508, 0.3118, 0.7289], ["Au", "2a", 0, 0, 0], ["Au", "4g", 0, 0.3882, 0], ["Cl", "2d", 0, 0.5, 0.5], ["F", "4h", 0, 0.1741, 0.5]], "relaxed_in": "r²SCAN+rVV10", "before_relaxation": {"source": "a calculated one from the Alexandria database", "space_group": "C2/m", "cell": {"a": 8.383, "b": 14.296, "c": 8.669, "beta": 108.69}, "sites": [["Cs", "4i", 0.2086, 0, 0.7063], ["Cs", "8j", 0.2477, 0.3195, 0.7172], ["Au", "2a", 0, 0, 0], ["Au", "4g", 0, 0.3469, 0], ["Cl", "2d", 0, 0.5, 0.5], ["F", "4h", 0, 0.1683, 0.5]]}}, "values": {"formation_energy_eV_per_atom": -1.442, "energy_above_hull_meV_per_atom": 81, "cohesive_energy_eV_per_atom": 3.04, "band_gap_eV": 1.94, "gap_is_direct": false, "least_direct_gap_eV": 1.96, "density_g_per_cm3": 5.63, "volume_Å3_per_atom": 35.93, "magnetic_order": "none", "formation_energy_with_spin_orbit_eV_per_atom": -1.414, "band_gap_with_spin_orbit_eV": 1.92, "least_direct_gap_with_spin_orbit_eV": 1.93, "dimensions_of_bonding": 3, "is_polar": false, "nearest_neighbours_Å": {"Au–Au": 2.91, "Cs–F": 2.95, "Cs–Cl": 3.31, "Cs–Au": 3.4}, "neighbours": {"Cs1": "2 F at 2.95 Å (100° apart), 1 Cl at 3.31 Å and 3 Au (1 at 3.40 and 2 at 3.46 Å)", "Cs2": "2 F at 3.00 and 3.16 Å, 1 Cl at 3.44 Å and 3 Au (2 at 3.59 and 1 at 3.70 Å)", "Au1": "6 Cs (2 at 3.40 and 4 at 3.59 Å) [octahedron, angles 78 to 102°]", "Au2": "1 Au at 2.91 Å and 6 Cs (2 at 3.46, 2 at 3.59 and 2 at 3.70 Å)", "Cl": "6 Cs (2 at 3.31 and 4 at 3.44 Å) [ClCs₆ octahedron, angles 82 to 98°]", "F": "6 Cs (2 at 2.95, 2 at 3.00 and 2 at 3.16 Å) [FCs₆ octahedron, angles 80 to 107°]"}, "shortest_distances_of_other_pairs_Å": {"Cs–Cs": 3.77}, "lowest_mixture_of_other_formulas": [{"formula": "CsAu", "space_group": "Cmcm", "share_of_atoms": 0.5, "formation_energy_eV_per_atom": -0.321, "structure_is_from": "Alexandria"}, {"formula": "CsF", "space_group": "Fm-3m", "share_of_atoms": 0.333, "formation_energy_eV_per_atom": -2.919, "structure_is_from": "the Materials Project"}, {"formula": "CsCl", "space_group": "Pm-3m", "share_of_atoms": 0.167, "formation_energy_eV_per_atom": -2.341, "structure_is_from": "the Materials Project"}], "energy_above_that_mixture_meV_per_atom": 81}, "notes_on_the_results": {"notes": ["The crystal's relaxation moved far from the starting structure.", "The CsAu in the mixture lies 4 meV per atom below a measured form, which is in space group Pm-3m (COD 1517937).", "No moments survive from a start with parallel spins.", "The band gap is indirect, from Γ to the zone-boundary point k = (0, 0, 0.5). The least direct gap lies at the zone-boundary point k = (0, 0, 0.5). Here k is in the reciprocal axes of the conventional cell."], "on_the_method": {"known_error": "On compounds with a large volume per atom in our tests, it missed measured formation enthalpies by 0.06 eV per atom and volumes by 1.7% on average. Its competing phases and elements may have used any of our builds. Put on one zero, their energies agreed within 0.13 meV per atom in nine of ten, but about one magnetic run in fifty ended in another state."}}, "run_times": {"relaxation_and_ground_state": ["The learned potential PET-MAD, first guess at the structure, which DFT may not use (12 atoms): 19 s on 4 vCPUs (Intel Xeon).", "Our DFT code, r²SCAN+rVV10 single point, 2 runs (12 atoms): 13 s (18 k-points) and 25 s (3×3×3 k-mesh, spin-polarised) on 4 vCPUs (Intel Xeon).", "Our DFT code, r²SCAN+rVV10 relaxation, 3 runs (12 atoms): from 4 s (3×3×3 k-mesh, 2 steps) to 12 s (3×3×3 k-mesh, 9 steps) on 16 vCPUs, summing to 25 s.", "Our DFT code, r²SCAN+rVV10 single point with band energies (12 atoms, 3×3×3 k-mesh, bands at 44 k-points): 14 s on 16 vCPUs (Intel Xeon).", "Our DFT code, r²SCAN+rVV10 single point with band energies (12 atoms, 3×3×3 k-mesh, bands at 10 k-points): 27 s on 4 vCPUs (Intel Xeon).", "Our DFT code, r²SCAN+rVV10+SOC single point with band energies (12 atoms, 18 k-points, bands at 10 k-points): 18 s on 16 vCPUs (Intel Xeon).", "Together these used 21 vCPU-minutes."]}}